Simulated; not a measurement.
{"formula": "LiOsO3", "space_group": "R3c", "property": "lattice thermal conductivity", "of": {"temperature_K": 600}, "method": {"name": "the phonons' Boltzmann equation with three-phonon, four-phonon and isotope scattering but none by spins, and wave-like tunnelling between branches, on forces from r²SCAN", "program": "The DFT code, phono3py 4.13 and FourPhonon 1.3, with our own scripts for the force constants", "known_error": "In our test of r²SCAN near 300 K on 44 crystals that are bonded in three dimensions, it lay typically 13% above single crystals' measured values and 50% above polycrystals', and one in ten was off by a factor of 2. None of those was a metal or a magnet, or held hydrogen."}, "notes": ["The crystal is taken as perfectly ordered, and any mixing of its elements on one kind of site, as in a solid solution, would usually lower the conductivity, and greatly if their masses differ widely.", "The conductivity is a mean over directions, for the perfect lattice as it is at 0 K, whether or not that survives to this temperature.", "The force constants were fitted to the forces in 142 randomly displaced supercells, with Born charges found by perturbation theory with PBEsol+U, on the crystal as relaxed in that, with a U of 2.5 eV on Os.", "The forces are those of the antiferromagnetic state that was calculated, at 0 K. Heat that the spins carry is left out, and so is their scattering of phonons. That scattering would lower the lattice's part, above all where the spins are disordered. In our test at 300 K, MnF₂, MnO and MnTe, and NiO and Fe₂O₃ with a U, came out at 0.7 to 1.4 times their measured conductivities, but Cr₂O₃ at 3.4 times.", "The strongest bonds set the cubic forces' share, which says little of a loosely held atom.", "The carriers' medians are weighted by the heat that each mode carries, and that of the free path needn't be the product of the other two. These medians follow whichever modes still carry the heat, so more scattering can raise them.", "Branches are counted from the lowest at each wavevector.", "The phonons' mesh has 1,089 wavevectors, and a listed mode's share of the heat is that of all its equivalent wavevectors together. The modes nearest Γ also stand for the longer waves that the mesh misses, so their shares, and those of the lowest frequencies, depend on the mesh.", "Tunnelling between branches is in the conductivity, and is left out of the shares of the heat and of the medians.", "The heat capacity and the diffusivity too are the vibrations' alone.", "Wavevectors q are in the reciprocal axes of the conventional cell.", "The values leave out spin–orbit coupling.", "The remaining notes are on the crystal's structure and ground state.", "With spin–orbit coupling a gap in r²SCAN is usually too narrow, so it needn't be nearer the real one than the gap without.", "The magnetic orders were compared without spin–orbit coupling, which is strong on Os, and can change which is lowest.", "r²SCAN can choose the wrong magnetic order, or give one to a crystal that really has none."], "caution": "The crystal's structure or ground state is in some doubt; see the notes after the results.", "structure": {"cell": {"a": 5.043, "c": 13.32}, "sites": [["Li", "6a", 0, 0, 0], ["Os", "6a", 0, 0, 0.2147], ["O", "18b", 0.0393, 0.3379, 0.2949]], "relaxed_in": "r²SCAN", "starting_structure": "a calculated one from the Materials Project"}, "values": {"conductivity_W_per_m_K": 7.9, "conductivity_by_axis_W_per_m_K": {"a": 7.0, "b": 7.0, "c": 9.6}, "isotopically_pure_conductivity_W_per_m_K": 7.9, "conductivity_in_100_nm_grains_W_per_m_K": 5.8, "conductivity_by_axis_within_one_100_nm_grain_W_per_m_K": {"a": 5.3, "b": 5.3, "c": 7.0}, "frequency_below_which_heat_is_carried_in_100_nm_grains_cm-1": {"50%": 93, "90%": 343}, "percent_of_heat_by_the_lowest_three_branches_in_100_nm_grains": 81, "lattice_thermal_diffusivity_mm2_per_s": 2.0, "isochoric_heat_capacity_MJ_per_m3_K": 3.89, "heat_carriers": {"median_free_path_nm": 22, "median_speed_km_per_s": 3.4, "median_lifetime_ps": 7.1, "percent_of_heat_capacity_that_carries_half_the_heat": 1.2}, "frequency_below_which_heat_is_carried_cm-1": {"50%": 76, "90%": 227}, "percent_of_heat_by_frequency_cm-1": {"0 to 50": 27, "50 to 100": 38, "100 to 150": 22, "150 to 200": 3, "200 to 250": 1, "250 to 300": 1, "300 to 350": 1, "350 to 400": 2, "over 400": 5}, "percent_of_heat_by_branch": {"1": 34, "2": 32, "3": 20, "4": 1, "5": 2, "6": 1, "7 to 30": 10}, "modes_that_carry_the_most_heat": [{"branch": 1, "at": "q = (1/11, 0, 0)", "equivalent_wavevectors": 6, "frequency_cm-1": 25, "speed_km_per_s": 3.9, "lifetime_ps": 56, "percent_of_heat": 4.4}, {"branch": 2, "at": "q = (1/11, 0, 0)", "equivalent_wavevectors": 6, "frequency_cm-1": 26, "speed_km_per_s": 4.2, "lifetime_ps": 40, "percent_of_heat": 3.6}, {"branch": 3, "at": "q = (1/11, 0, 0)", "equivalent_wavevectors": 6, "frequency_cm-1": 42, "speed_km_per_s": 6.2, "lifetime_ps": 17, "percent_of_heat": 3.4}, {"branch": 2, "at": "q = (0, 1/11, 1/3)", "equivalent_wavevectors": 6, "frequency_cm-1": 34, "speed_km_per_s": 3.5, "lifetime_ps": 41, "percent_of_heat": 2.6}, {"branch": 2, "at": "q = (1/11, 1/11, 1/3)", "equivalent_wavevectors": 12, "frequency_cm-1": 50, "speed_km_per_s": 3.9, "lifetime_ps": 18, "percent_of_heat": 2.2}, {"branch": 3, "at": "q = (0, 0, 1/3)", "equivalent_wavevectors": 2, "frequency_cm-1": 48, "speed_km_per_s": 5.6, "lifetime_ps": 25, "percent_of_heat": 1.8}, {"branch": 1, "at": "q = (0, 1/11, 1/3)", "equivalent_wavevectors": 6, "frequency_cm-1": 33, "speed_km_per_s": 3.0, "lifetime_ps": 36, "percent_of_heat": 1.7}, {"branch": 3, "at": "q = (0, 1/11, 1/3)", "equivalent_wavevectors": 6, "frequency_cm-1": 71, "speed_km_per_s": 6.2, "lifetime_ps": 8.7, "percent_of_heat": 1.7}], "heat_capacity_weighted_anharmonic_linewidth_percent_of_frequency": 3.9, "that_linewidth_without_four_phonon_scattering_percent": 2.3, "cubic_forces_at_classical_thermal_displacements_percent_of_harmonic": 23, "four_phonon_percent_of_heat_carrying_phonons_scattering": 15, "tunnelling_percent_of_conductivity": 7}, "ground_state": {"method": "r²SCAN", "program": "dft", "energy_above_hull_meV_per_atom": 0, "magnetic_order": "antiferromagnetic"}, "notes_on_the_results": {"notes": ["The conductivity would be 17% higher without four-phonon scattering, and unchanged in the relaxation-time approximation.", "Our own correction for the longest sound waves, which phono3py's mesh samples poorly, gives 10% of the conductivity.", "The grains' walls are taken to scatter every phonon. The conductivity in grains includes 0.54 W/(m K) of tunnelling, which was calculated again with the walls' scattering added to the modes' widths. The values by axis within one grain include tunnelling.", "Tunnelling isn't calculated again for the mean values without four-phonon scattering and with one isotope of each element, but is held at 0.54 W/(m K).", "By the fitted force constants, the lowest optical mode at Γ is 178 cm⁻¹, moving the atoms mostly along c, with 52% of its kinetic energy on Os and 44% on Li; and the lowest mode of the waves that double the cell, at q = (0, 1/2, 1), is 86 cm⁻¹, with 86% of its kinetic energy on Os and 11% on O. A mode can be low because its atoms are heavy, so these shares needn't show which atom is held most loosely.", "A separate calculation of its harmonic spectrum, by frozen waves, found no imaginary mode at its own wavevectors.", "The remaining notes are on the crystal's structure and ground state.", "Without a U, the gap in r²SCAN of a compound with moments on an open d shell can be several times too narrow."]}, "run_times": {"this_property": ["Drawing of randomly displaced supercells: 1 s on 4 vCPUs (AMD EPYC).", "r²SCAN single point, 146 runs (spin-polarised): from 7 s (30 atoms, 18 k-points) to 49 s (50 atoms, 50 k-points) on 16 vCPUs, summing to 33 min.", "PBEsol+U single point, 3 runs (10 atoms, spin-polarised): from 8 s (98 k-points) to 19 s (432 k-points) on 4 vCPUs (AMD EPYC), summing to 45 s.", "PBEsol+U relaxation (10 atoms, 6×6×6 k-mesh, spin-polarised, 5 steps): 8 s on 16 vCPUs (AMD EPYC).", "PBEsol+U single point with band energies, 2 runs (10 atoms, 432 k-points, spin-polarised): 10 s (bands at 98 k-points) and 16 s (bands at 248 k-points) on 16 vCPUs (AMD EPYC).", "PBEsol+U single point with band energies (10 atoms, 432 k-points, bands at 60 k-points, spin-polarised): 19 s on 4 vCPUs (AMD EPYC).", "PBEsol+U DFPT permittivity and Born charges with their ground state (10 atoms, 6×6×6 k-mesh, further k-points of its own for the field's response, spin-polarised): 44 s on 16 vCPUs (AMD EPYC).", "phono3py and FourPhonon, phonon Boltzmann transport with three-phonon scattering and randomly sampled four-phonon processes, after a fit of force constants to given forces (10 atoms, 1,089 three-phonon q-points): 6.1 min on 16 vCPUs (AMD EPYC).", "Together these used 11 vCPU-hours."]}}